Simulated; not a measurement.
{"step": "RhCl(CO)2* → RhCl(CO)* + CO*", "covered_by": "Cl*, 12 in the cell, or 7.6 a nm²", "face": "MnP-type RhSi(011)", "about": "Part of a network of reactions for the thermal atomic layer deposition of RhSi on itself. The slab was cut from the crystal at rev-vdW-DF2's lattice (a = 5.570, b = 3.107, c = 6.393 Å), and is 7.0 Å thick, with its lowest 50% of atoms held and Si outermost. In rev-vdW-DF2 it had the lowest surface energy of 38 endings of 9 low-index faces that aren't polar, each in its smallest cell, at chemical potentials midway between those of the film's equilibria with its two neighbouring solids. In rev-vdW-DF2's tests of this slab with Cl, CO and an adatom, a finer k-mesh than the energies' moved an energy of adsorption by up to 0.02 eV (1.2%), and more held layers by 0.05 eV (3.8%), where the percentages are of those energies' mean size. The film is taken to be this form of the crystal, though it may grow in another, or be amorphous.", "method": "Plane-wave PAW DFT in our DFT code. rev-vdW-DF2 made the structures and vibrations, from starts that learned potentials proposed, and r²SCAN+rVV10, optB88-vdW and RPBE are single points on those structures. optB88-vdW is close kin to rev-vdW-DF2, so their agreement shows little. RPBE has no dispersion, so it binds large fragments too weakly, to the slab and to each other. A star marks what is adsorbed. Energies are electronic, with no zero-point energy unless they say so. PET-MAD ran with D3 dispersion. The slab is Rh48Si48, with its lowest 48 atoms held, in a cell of 1.58 nm² by 25 Å, with a dipole correction. Its k-mesh is 2×2 shifted for structures and 2×2 shifted for energies, which are extrapolated from a Gaussian smearing of 0.2 eV. Each energy had a search for lower electronic states. rev-vdW-DF2's also tested for a magnet, and the other methods have spin only where it found one. In a bond or a structure the slab's atoms are marked (s) and the layer's (l), and z is from the slab's highest atom under the layer alone. Atoms count as bonded within 1.22 times the sum of their covalent radii plus 0.1 Å, and hollows of different stacking aren't told apart. Wavenumbers are with the slab held still, so by the reduced mass the stretch of a bond to one of its atoms is too low, by up to about half where that atom is much the lighter. The layer is held still too, so the stretch of a heavy atom's bond to one of its light atoms can be several times too low. The layer's copies are spectators, and whatever the equation names is added to them. Every structure has that same count, which stay whole on the slab but are arranged anew, and its energy is taken against the layer alone, as its own search arranged it, which needn't be the lowest way. What is added can squeeze the spectators into the rest of a small cell, which can cost more than on a wide face at this coverage. Only a metal atom that is added, bare or in a complex, may bond to spectators, and not if one of its ligands is their like. Any other bond to one counts as another species, and so as another step. Whether such a layer would form, or last at a process's temperature, isn't tested here. Each reactant and product is at its lowest found, in a cell of its own with the whole layer. But RhCl(CO)2* was sought by landing the free molecule, so a lower form may lie behind a barrier. A path may pass through such a form, and the values still count from the given one.", "the_layer_alone_in_rev-vdW-DF2": {"copies_by_their_bonds": {"Cl to 1 Si": 8, "Cl to 2 Rh": 4}}, "search": "The learned potential PET-MAD began 18 scans and 40 guesses with the bonds half made, tried tops in 64 further arrangements of the spectators, and refined the lowest. DFT tried 3 of its lowest paths, and a lower one may exist. Moves between sites, of the spectators too, are taken to be faster than the step.", "known_errors": ["Against 15 barriers of small molecules on Ru, Rh, Ir and NiAl, derived from measurements (three are those of functionals that match molecular beams, one of them RPBE), the mean absolute error was 0.41 eV (46% of the mean size) in rev-vdW-DF2, 0.50 (55%) in r²SCAN+rVV10, 0.35 (39%) in optB88-vdW and 0.16 (18%) in RPBE. On average rev-vdW-DF2 put the 7 from the gas 0.56 eV (77%) too low, the 5 splittings on the surface 0.29 eV (31%) too low and the 3 recombinations 0.28 eV (22%) too high. In rev-vdW-DF2, 29 differences between them of over 0.2 eV (0.87 on average) were 58% off, and 86% had the right sign. So rev-vdW-DF2 missed our pass mark (0.2 eV and 25%, with differences under 50% off and 85% right in sign). RPBE met it. Trends between faces are barely tested. No measured case had a halogen, a precursor or a large ligand, or was on Mo or a silicide.", "In all 26 whole reactions that were checked against tabulated enthalpies (of metal halides, carbonyls and RuO₄), all four methods put the way from the gaseous precursor to the film too far uphill, by a mean 1.6 to 1.9 eV a molecule (47% to 57% of the mean size). Their spread doesn't show this error, and how it's shared among the steps is unknown.", "That check is of clean faces. Among spectators only two values were checked, water's binding among O on Ru and CO's barrier to burning among O on Rh (with 0.44 of a layer, against the measured 0.5), and the mean absolute error was 0.18 eV (20% of the mean size) in rev-vdW-DF2, 0.33 (37%) in r²SCAN+rVV10, 0.18 (21%) in optB88-vdW and 0.27 (30%) in RPBE. These are too few for a pass.", "A lower arrangement may exist. A fragment that is no step's reactant has seldom had such a start.", "Of 161 random states and tops on covered faces, a search twice as long from another seed found one lower by over 0.1 eV for 29 (18%), by 1.12 eV at most, and only a higher one for 25. It found one for 1 of the 2 that had none.", "In 14 random cases with no spin in the narrower cells, VASP's r²SCAN+rVV10 gave the saddles' heights over their two ends within 0.008 eV of this program's on average (1.0% of their mean size), and 0.04 eV at worst."], "outcome": "The top is a saddle that was converged on DFT's forces, with a negative curvature along its mode. DFT relaxations from its two sides gave the structures before and after it. Those could stop at 0.05 eV/Å, so either may be a shelf and no true minimum.", "top_above_the_reactants_eV": {"covered": {"rev-vdW-DF2": 0.63, "r²SCAN+rVV10": 0.67, "optB88-vdW": 0.56, "RPBE": 0.38, "range": "0.29 eV, 52% of their mean size (0.11 eV without RPBE)"}, "clean": {"rev-vdW-DF2": 0.51, "r²SCAN+rVV10": 0.55, "optB88-vdW": 0.41, "RPBE": 0.13}}, "top_above_the_free_molecule_eV": {"covered": {"rev-vdW-DF2": -1.46, "r²SCAN+rVV10": -1.68, "optB88-vdW": -1.38, "RPBE": 1.03, "range": "2.71 eV, 195% of their mean size (0.30 eV without RPBE)", "signs": "differ, but only by RPBE's"}, "clean": {"rev-vdW-DF2": -3.01, "r²SCAN+rVV10": -3.28, "optB88-vdW": -3.05, "RPBE": -1.87}}, "rise_of_the_top_from_the_clean_face_eV": {"rev-vdW-DF2": 1.55, "r²SCAN+rVV10": 1.6, "optB88-vdW": 1.67, "RPBE": 2.9, "range": "1.35 eV, 70% of their mean size (0.12 eV without RPBE)", "signs": "agree"}, "rates": {"about": "By transition-state theory, at kT/h over the highest in free energy of the top and the two sides, with no tunnelling, diffusion or count of equivalent paths. Where two fragments meet, a constant is per site, and is to be multiplied by both coverages. The adsorbate's atoms vibrate harmonically on a rigid slab, with imaginary modes and those under 50 cm⁻¹ raised to that, which understates the entropy of what is loosely bound. They leave out the layer's own vibrations and the entropy of its arrangements. The products apart have no energy here, so no rise to them is counted.", "°C": [200, 300, 400], "forward": {"rev-vdW-DF2_zero_point_change_to_the_top_eV": -0.02, "rev-vdW-DF2_prefactor_over_the_top_at_300_°C_per_s": "1.4e+13", "log10_rate_constant_per_s": {"rev-vdW-DF2": [6.6, 7.8, 8.6], "r²SCAN+rVV10": [6.2, 7.4, 8.3], "optB88-vdW": [7.3, 8.4, 9.1], "RPBE": [9.3, 10.0, 10.5], "range": [3.1, 2.6, 2.2], "range_without_RPBE": [1.1, 1.0, 0.8]}}, "from_the_gas": {"about": "Of an ideal gas that is trapped at every collision, and then either leaves or takes this step, on 15 sites a nm². It assumes a free way to where the path begins, which may be a ready hole in the layer, so the real chance may be orders of magnitude lower.", "collisions_per_site_and_s_at_10_Pa": [5800.0, 5300.0, 4900.0], "log10_chance_per_collision_if_the_way_in_is_free": {"rev-vdW-DF2": [0.0, 0.0, 0.0], "r²SCAN+rVV10": [0.0, 0.0, 0.0], "optB88-vdW": [0.0, 0.0, 0.0], "RPBE": [-17.6, -15.5, -14.0], "range": [17.6, 15.5, 14.0], "range_without_RPBE": [0.0, 0.0, 0.0]}}}, "in_rev-vdW-DF2": {"apart": {"RhCl(CO)2*": "Rh to 4 Rh and 2 Si; C to 1 Rh (×2); Cl to 1 Si"}, "along_the_path": {"before": {"eV_against_the_top_on_the_structures_mesh": -0.3, "parting_Rh1–C2_Å": 2.08, "bonded": "Rh to 2 Rh and 1 Si; C to 1 Rh; Cl to 1 Si"}, "top": {"eV_against_the_top_on_the_structures_mesh": 0.0, "parting_Rh1–C2_Å": 2.85, "bonded": "Rh to 2 Rh and 1 Si; C to 2 Rh; Cl to 1 Si"}, "after": {"eV_against_the_top_on_the_structures_mesh": -0.07, "parting_Rh1–C2_Å": 3.22, "bonded": "Rh to 2 Rh and 1 Si; C to 2 Rh; Cl to 1 Si"}}, "at_the_top": {"bonds_to_the_slab_Å": {"Rh1–Si(s)": [2.24], "Rh1–Rh(s)": [2.65, 2.87], "C2–Rh(s)": [1.96, 2.45], "Cl6–Si(s)": [2.17]}, "own_bonds_Å": {"C2–O3": 1.16, "Rh1–C4": 1.88, "C4–O5": 1.15, "Rh1–Cl6": 2.51}, "bader_charge_e": -0.9, "bader_charges_e": {"Rh1": -0.02, "C2": 0.89, "O3": -1.07, "C4": 0.99, "O5": -1.09, "Cl6": -0.6}, "work_function_eV": {"the_layer_alone": 6.03, "with_it": 5.92}, "wavenumbers_cm-1": "109i 56 73 87 108 126 159 175 194 262 275 343 406 433 455 469 1928 2017", "to_the_nearest_spectators_Å": ["O3–Cl(l) 3.07", "O3–Cl(l) 3.21", "O3–Cl(l) 3.24"], "structure_Å": "Rh1 0.00 0.00 1.30; C2 2.49 1.31 0.88; O3 2.94 1.45 1.94; C4 0.13 0.89 2.95; O5 0.16 1.47 3.94; Cl6 -1.70 -1.71 2.01; Rh(s) -0.40 -0.79 -1.20; Rh(s) 1.28 1.72 -0.61; Si(s) -1.10 1.52 0.07; Rh(s) 3.89 0.68 -1.04; Si(s) -2.24 -1.89 -0.09; Cl(l) 5.98 1.09 2.12; Cl(l) 1.30 4.21 2.13; Cl(l) 4.36 4.24 1.08"}}, "notes": ["In RPBE the reactant lies above the free molecule at this structure, so barriers and rates from that state mean little there."], "doubts": ["The barrier to getting through the layer from the gas has no estimate here, and may be what limits this step.", "Some of these results are doubtful; see the notes after them."], "notes_on_the_results": {"doubts": ["In rev-vdW-DF2 1 of 6 starts of RhCl(CO)2* didn't stay as they were. The lowest of those bonded to a spectator, or changed or pushed off one, 1.44 eV above the given state.", "On PET-MAD 30 of 112 starts of RhCl(CO)2* on the clean face broke up, so it may split as it lands. Its state is only the lowest that stayed whole."]}, "run_times": ["a search for a fragment's layers with the learned potential PET-MAD (116 atoms): 2,883 s on 16 vCPUs (AMD EPYC).", "anneals by molecular dynamics, and relaxations with a learned potential, and not DFT (108 atoms): 26 s on one shared H100.", "relaxations with a learned potential, and not DFT (108 atoms): 1 s on one shared H100.", "rev-vdW-DF2 relaxation of a slab in our DFT code, 5 runs (108 atoms): 94 to 161 s each on 16 vCPUs (AMD EPYC, Intel Xeon).", "rev-vdW-DF2 single point on a slab in our DFT code, with a search for lower electronic states, 4 runs (108 to 114 atoms): 34 to 368 s each on 16 vCPUs (AMD EPYC, Intel Xeon).", "a search for a fragment's poses with the learned potential PET-MAD (102 atoms): 1,365 s on 16 vCPUs (AMD EPYC).", "a search for a step's saddles with the learned potential PET-MAD, 2 runs (102 to 114 atoms): 1,300 to 2,913 s each on 16 vCPUs (AMD EPYC, Intel Xeon).", "a search for a fragment's poses among spectators with the learned potential PET-MAD (114 atoms): 1,030 s on 16 vCPUs (Intel Xeon).", "rev-vdW-DF2 search for a saddle and its ends in our DFT code, with the learned potential PET-MAD choosing the steps (114 atoms): 1,134 s on 16 vCPUs (Intel Xeon).", "r²SCAN+rVV10 single point on a slab in our DFT code, with a search for lower electronic states, 2 runs (108 to 114 atoms): 266 to 386 s each on 16 vCPUs (Intel Xeon).", "optB88-vdW single point on a slab in our DFT code, with a search for lower electronic states, 2 runs (108 to 114 atoms): 28 to 133 s each on 16 vCPUs (AMD EPYC, Intel Xeon).", "RPBE single point on a slab in our DFT code, with a search for lower electronic states, 2 runs (108 to 114 atoms): 33 to 73 s each on 16 vCPUs (AMD EPYC, Intel Xeon).", "rev-vdW-DF2 force constants of an adsorbate by finite differences in our DFT code (114 atoms): 2,868 s on 16 vCPUs (Intel Xeon)."]}